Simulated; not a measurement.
{"formula": "Mn3Ir", "space_group": "Pm-3m", "property": "relaxed structure and ground state", "method": {"name": "PBEsol", "program": "dft", "in_general": "The crystal is relaxed with density functional theory in a plane-wave PAW code, using PBEsol, a GGA functional, with spin. DFT starts from a learned potential's guess (PET-MAD or PET-OMat) where that lies near the starting structure, and from the starting structure too where the guess goes far. A few collinear magnetic orders are tried wherever a moment survives, and the relaxation keeps the starting symmetry unless such an order lowers it. All this is at 0 K, for perfectly ordered crystals, without zero-point energy, spin–orbit coupling, a Hubbard U or long-range dispersion forces."}, "caution": "Some of these results are doubtful; see the notes after them.", "values": {"volume_Å3_per_atom": 11.86, "density_g_per_cm3": 12.5, "formation_energy_eV_per_atom": -0.122, "band_gap_eV": 0.0, "magnetic_order": "ferrimagnetic", "net_spin_moment_μB_per_formula_unit": 1.12, "largest_atomic_spin_moment_μB": 2.31}, "structure": {"cell": {"a": 3.62}, "sites": [["Mn", "3c", 0, 0.5, 0.5], ["Ir", "1a", 0, 0, 0]], "relaxed_in": "PBEsol", "starting_structure": "a calculated one from the Alexandria database", "before_relaxation": {"space_group": "Pm-3m", "cell": {"a": 3.694}, "sites": [["Mn", "3c", 0, 0.5, 0.5], ["Ir", "1a", 0, 0, 0]]}}, "notes_on_the_results": {"notes": ["Relaxed Mn₃Ir: space group Pm-3m, 4 atoms in the primitive cell, 11.86 Å³ per atom, 12.50 g/cm³", "Neighbours: Mn has 8 Mn at 2.56 Å and 4 Ir at 2.56 Å [cuboctahedron]. Ir has 12 Mn at 2.56 Å [cuboctahedron]. The shortest Ir–Ir distance is 3.62 Å.", "Formation energy: −0.122 eV per atom, from α-Mn (space group I-43m, taken as ferrimagnetic, unlike the real metal) and fcc Ir (space group Fm-3m).", "Magnetism: ferrimagnetic, with a net moment of 1.12 μB per formula unit (μ₀M = 0.274 T). Spins are opposed in 2/3 of the Mn–Mn pairs at 2.56 Å and in none at 3.62 Å. The moments within atomic spheres, whose radii are about 0.4 of each atom's shortest bond and so grow with it, are Mn 1.69 and −2.31 μB.", "This is the lowest state found from 13 collinear starts. On the structure relaxed from parallel spins, rougher runs with fewer k-points give the states these energies in meV per Mn, by the share of Mn–Mn pairs that are opposed: this order (2/3 at 2.52 Å and none at 3.57 Å), −98; 2/3 at 2.52 Å and 1/3 at 3.57 Å (0.7 to 1.3 μB on Mn), −33; half at 2.52 Å and all at 3.57 Å (1.2 μB on Mn), −18.3; no moments, 0.0; parallel (0.1 μB on Mn), 0. With each relaxed and with the full k-points, this state lies 121 meV per Mn below parallel spins. The list leaves out further states, from +0.9 up.", "By our own fit to the orders' energies, the couplings compete. So a non-collinear order, which this search leaves out, may be lower.", "This order strains the crystal by up to 0.4%, which is averaged out in the structure above.", "Band gap (PBEsol): none, so it is a metal. The density of states at the Fermi level, averaged over about 0.1 eV, is 0.87 per eV per atom. Its spin polarisation is 10%, in favour of the minority spin."], "on_the_method": {"caveats": ["By our own fit to the orders' energies, the couplings compete. So a non-collinear order, which this search leaves out, may be lower.", "Its ground state is ferrimagnetic by opposed spins, unequal in size or number, on sites that are all alike in the starting structure."]}}, "run_times": {"this_calculation": ["PBEsol single point, 12 runs: from 4 s (4 atoms, 256 k-points, spin-polarised) to 15 s (8 atoms, 7×7×7 k-mesh, spin-polarised, light settings) on 4 vCPUs, summing to 1.8 min.", "PBEsol relaxation, 9 runs (4 atoms, spin-polarised): from 9 s (686 k-points, 8 steps) to 37 s (4,394 k-points, 5 steps) on 4 vCPUs, summing to 2.3 min.", "PBEsol relaxation, 3 runs (4 atoms, 4,212 k-points, spin-polarised): from 10 s (5 steps) to 16 s (6 steps) on 16 vCPUs, summing to 40 s.", "PBEsol single point, 7 runs (spin-polarised): from 4 s to 52 s (both of those: 4 atoms, 256 k-points) on 4 vCPUs, summing to 3.1 min.", "PBEsol single point with band energies (4 atoms, 4,212 k-points, bands at 382 k-points, spin-polarised): 17 s on 4 vCPUs (AMD EPYC).", "Together these used 41 vCPU-minutes."]}}